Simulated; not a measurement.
{"formula": "Hf3O3N2", "space_group": "Cm", "property": "point defect", "of": {"defect": "interstitial H"}, "method": {"name": "DD-RSH-CAM supercell at one k-point, with the atoms held where r²SCAN left them after a search in PBEsol, and corrected for its size", "program": "VASP 6.6.1, with our DFT code for the band gap and the permittivities, and pydefect 0.10.1 for the correction", "known_error": "Hydrogen's levels were 0.13 eV from measured ones on average in eight semiconductors, though in wide gaps it came out deep where a shallow state is also seen."}, "notes": ["Charges from +1 to −3 were calculated, in a supercell of 80 atoms whose images lie 10.6 Å apart. There, at one mean-value k-point, away from Γ, VASP relaxed 18 defect structures with PBEsol, and then, with r²SCAN, the best at each charge that the defect held. A relaxation stops, often at its first step in the second functional, once it is predicted to gain under 4 meV more in the first or 8 meV in the second, and that gain is counted. One that runs out of steps may have up to 50 meV left. The size correction (after Kumagai and Oba) uses a static permittivity of 13 to 22 by axis.", "The study in r²SCAN has these doubts. A charge more negative than −1 would be unusual for this defect, and isn't counted. Its last electrons may be trapped on the host's atoms beside it. Whether a charge more negative than −1 is stable isn't known, since that turns on an energy that this method can't give. The hybrid ran only on its structures, so a level beside a charge of −2 isn't settled here either.", "Only its likeliest places were calculated, so a lower one may have been missed. Only the nearest neighbours are listed, so longer bonds may be left out.", "The remaining notes are on the crystal's structure and ground state.", "The gap in r²SCAN is typically 20 to 30% too narrow, by our tests."], "caution": "Some of these results are doubtful; see the notes after them.", "structure": {"cell": {"a": 10.568, "b": 3.988, "c": 10.609, "beta": 90.64}, "sites": [["Hf", "2a", 0, 0, 0], ["Hf", "2a", 0.0063, 0, 0.3844], ["Hf", "2a", 0.055, 0, 0.6908], ["Hf", "2a", 0.6798, 0, 0.1912], ["Hf", "2a", 0.7188, 0, 0.4992], ["Hf", "2a", 0.7263, 0, 0.8844], ["O", "2a", 0.1095, 0, 0.1823], ["O", "2a", 0.5532, 0, 0.0202], ["O", "2a", 0.6149, 0, 0.6883], ["O", "2a", 0.8179, 0, 0.3276], ["O", "2a", 0.9054, 0, 0.8198], ["O", "2a", 0.9073, 0, 0.5551], ["N", "2a", 0.1588, 0, 0.8652], ["N", "2a", 0.1623, 0, 0.5205], ["N", "2a", 0.5637, 0, 0.3606], ["N", "2a", 0.8168, 0, 0.0552]], "relaxed_in": "r²SCAN", "starting_structure": "a calculated one from the Alexandria database"}, "values": {"host_band_gap_eV": 5.36, "stable_charges": [1, -1], "further_charges_may_be_stable": true, "transition_levels": [{"charges": "+1/-1", "above_valence_band_eV": 3.38, "below_conduction_band_eV": 1.98}]}, "ground_state": {"method": "r²SCAN", "program": "our DFT code", "energy_above_hull_meV_per_atom": 58, "magnetic_order": "none"}, "notes_on_the_results": {"notes": ["VASP then ran DD-RSH-CAM on six of the defect's structures and on the perfect cell, with the atoms held. Those are the states that were stable in r²SCAN or might become so, and the hybrid hasn't tested any other charge. The valence-band top is the perfect cell's highest level, moved by r²SCAN's step from its k-point to the true top, and the gap of 5.4 eV is DD-RSH-CAM's by our DFT code. These values leave out spin–orbit coupling, which narrows the ground state's gap by 0.02 eV. DD-RSH-CAM's share of exact exchange falls from 100% at short range to 20% at long range, which is the inverse of the crystal's electronic permittivity, and is half way between at 0.3 Å. Where a band edge is made of d levels whose shell isn't full, DD-RSH-CAM's gap can be far too wide: by 1 to 3 eV in the monoxides from MnO to NiO (Liu et al., 2020, J. Phys.: Condens. Matter 32, 015502). In our tests it is 0.7 eV too wide in TiO₂, whose shell is empty, and in LiCoO₂, whose cobalt has no moment, it is 6.5 eV where HSE06 gives 4.2.", "As the Fermi level rises through the gap, the defect's charge seems to go from +1 to −1, then −2, then −3. (+1/−1) lies 3.38 eV above the valence-band top and 1.98 eV below the conduction-band bottom. It takes more than one electron at once (negative U), and there the charge 0 lies 1.43 eV higher. (−1/−2) isn't settled, and came out 4.80 eV above the valence-band top and 0.57 eV below the conduction-band bottom. (−2/−3) isn't settled, and came out 4.85 eV above the valence-band top and 0.52 eV below the conduction-band bottom.", "Counting from the valence-band top, the study from r²SCAN's energies, in HSE06's gap of 4.5 eV, has (+1/−1) at 2.72 eV; (−1/−2) at 4.25 eV; (−2/−3) at 4.31 eV. That puts (+1/−1) 1.83 eV, (−1/−2) 0.30 eV and (−2/−3) 0.23 eV below HSE06's conduction-band bottom. Not all of that study's levels are settled.", "At a charge of +1, it has 1 N at 1.04 Å. At a charge of −1, it has 2 Hf at 2.03 Å and 1 O at 2.25 Å. At a charge of −2, with one unpaired electron and 66% of the atoms' spin on three Hf, it has 2 Hf at 1.93 Å and 1 O at 2.35 Å. At a charge of −3, it has 2 Hf at 1.85 Å, and one O atom has moved 0.8 Å away from it.", "The remaining notes are on the crystal's structure and ground state.", "The crystal lies 58 meV per atom above another structure of this formula, one from our own calculations in space group Cmc2_1."]}, "run_times": {"this_property": ["Our DFT code, r²SCAN DFPT permittivity and Born charges with their ground state (16 atoms, 48 k-points, further k-points of its own for the field's response): 47 s on 16 vCPUs (Intel Xeon).", "Our DFT code, RPA@r²SCAN dielectric matrix at one q-point with its ground state (16 atoms, 3 k-points, 933 empty bands, 150 eV screening cutoff): 44 s on 16 vCPUs (Intel Xeon).", "Our DFT code, DD-RSH-CAM single point (16 atoms, 24 k-points): 2.1 min on 16 vCPUs (Intel Xeon).", "Our DFT code, DD-RSH-CAM's screened stand-in single point with band energies (16 atoms, 24 k-points, bands at 5 k-points): 2.2 min on 16 vCPUs (Intel Xeon).", "Our DFT code, r²SCAN single point (16 atoms, 48 k-points): 26 s on 4 vCPUs (Intel Xeon).", "Our DFT code, HSE06 single point with band energies (16 atoms, 24 k-points, bands at 5 k-points): 3.0 min on 16 vCPUs (Intel Xeon).", "Our DFT code, r²SCAN single point with band energies (16 atoms, 96 k-points, bands at 4 k-points): 47 s on 4 vCPUs (Intel Xeon).", "Our DFT code, r²SCAN DFPT Γ-point phonons, permittivity and Born charges with their ground state (16 atoms, 48 k-points, further k-points of its own for the field's response): 94 s on 16 vCPUs (Intel Xeon).", "pydefect, finite-size charge corrections, 31 runs: 2 to 4 s each on 4 vCPUs, summing to 79 s.", "Its runs, timed or not, include those on the perfect crystal, and the semilocal search for the defect's structures."]}}